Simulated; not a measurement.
{"formula": "C10H6Br6HgN2", "space_group": "C2/m", "property": "refractive index and optical absorption", "method": {"name": "r²SCAN+rVV10 by independent particles, moved to HSE06's gap, without excitons, local fields, phonons or spin–orbit coupling", "program": "dft", "known_error": "In our tests on 54 crystals with direct gaps over 1.2 eV, it missed the refractive index measured below the gap by 3% on average, while Abbe numbers were about a quarter too high, and absorption near the edge was often only half the measured."}, "notes": ["Local fields would lower the index and the absorption most for light polarised perpendicular to its chains. If p, d or f levels of Hg form a band edge, spin–orbit coupling mixes them, which can brighten a weak or forbidden transition, though not one that parity forbids, and can shrink the spread between polarisations.", "The onsets share the error of HSE06's gap. In our tests on 150 semiconductors to which it gave 1 to 4 eV, HSE06 missed the measured gap by 0.3 eV on average, and was up to about 1 eV too narrow in ionic ones.", "Coordinates of k are in the reciprocal axes of the conventional cell.", "The remaining notes are on the crystal's structure and ground state.", "The gap in r²SCAN+rVV10 is typically 20 to 30% too narrow, by our tests."], "values": {"refractive_index_at_long_wavelengths": 1.93, "electronic_permittivity": 3.71, "refractive_index_at_589_nm": 1.99, "refractive_index_at_589_nm_by_polarisation": {"at 8° from c": 1.82, "nearly perpendicular to the bc plane": 2.05, "along b": 2.09}, "birefringence_at_long_wavelengths": 0.235, "birefringence_at_589_nm": 0.262, "abbe_number": 20, "onset_of_direct_absorption_at_1_per_μm_eV": 3.9, "onset_above_band_gap_eV": 0.33, "onset_of_direct_absorption_at_10_per_μm_eV": 4.55, "direct_absorption_at_589_nm_per_μm": 0, "efficiency_of_an_ideal_solar_cell_0.5_μm_thick_by_direct_absorption_percent": 0.1}, "structure": {"cell": {"a": 20.134, "b": 20.606, "c": 3.912, "beta": 100.02}, "sites": [["Hg", "2a", 0, 0, 0], ["Hg", "2b", 0, 0.5, 0], ["C", "4g", 0, 0.2463, 0], ["C", "4i", 0.2503, 0, 0.88], ["C", "8j", 0.0537, 0.3488, 0.1653], ["C", "8j", 0.0548, 0.2815, 0.1687], ["C", "8j", 0.1548, 0.0563, 0.0324], ["C", "8j", 0.218, 0.0574, 0.9361], ["N", "4g", 0, 0.3809, 0], ["N", "4i", 0.1244, 0, 0.0737], ["H", "4g", 0, 0.1938, 0], ["H", "4i", 0.2987, 0, 0.7945], ["H", "8j", 0.0955, 0.3776, 0.2967], ["H", "8j", 0.1278, 0.1004, 0.0712], ["Br", "4h", 0, 0.0959, 0.5], ["Br", "4i", 0.3994, 0, 0.4221], ["Br", "8j", 0.1316, 0.2376, 0.406], ["Br", "8j", 0.2399, 0.3626, 0.1288]], "relaxed_in": "r²SCAN+rVV10", "starting_structure": "a measured one from the Crystallography Open Database"}, "ground_state": {"method": "r²SCAN+rVV10", "program": "dft", "energy_above_hull_meV_per_atom": 281, "magnetic_order": "none"}, "notes_on_the_results": {"notes": ["Every transition is moved up by 0.75 eV, which makes the least direct gap 3.57 eV, as in HSE06. That is also its band gap.", "The transition across r²SCAN+rVV10's least direct gap, at the zone-boundary point k = (0, 1, 0), is forbidden or nearly so: its Kane energy 2|p|²/m is under 0.01 eV. The first transition at that point whose mean Kane energy is 1 eV or more lies 1.11 eV higher.", "Direct absorption that is under 1 per μm, but can still matter in a thick piece, begins at the least direct gap of 3.57 eV.", "Some polarisation reaches 1 per μm at 3.88 eV, and at 4.12 eV all of them do, a spread of 0.23 eV. The first polarisation lies nearly perpendicular to the bc plane and the last at 5° from c, 86° apart.", "Up to 11 eV, the mean ε₂, smoothed by 0.1 eV, has 5 peaks, of which the lowest in energy and the most prominent are 4.8 at 5.3 eV, 5.0 at 5.8 eV, 3.0 at 7.0 eV and 3.9 at 9.4 eV.", "The remaining notes are on the crystal's structure and ground state.", "Its volume ends 6% smaller than in the measured structure from which it began. The calculation leaves out thermal and zero-point expansion.", "The crystal's relaxation began in space group P-1 with 50 atoms in the primitive cell, and ended within 0.03 Å of the higher symmetry of space group C2/m."]}, "run_times": {"this_property": ["HSE06 single point with band energies (50 atoms, 10 k-points, bands at 8 k-points): 33 s on 32 vCPUs (AMD EPYC).", "r²SCAN+rVV10 single point with independent-particle optics (50 atoms, 24 k-points, 6-point k-mesh for the optics, 281 bands, k·p interpolation between the k-points): 57 s on 16 vCPUs (AMD EPYC).", "r²SCAN+rVV10 single point with independent-particle optics (50 atoms, 24 k-points, 1 k-point for the optics, 82 empty bands): 42 s on 16 vCPUs (AMD EPYC).", "Together these used 44 vCPU-minutes."]}}